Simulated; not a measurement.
{"formula": "Ca5Pd6Ag", "space_group": "Immm", "property": "relaxed structure and formation energy", "method": {"name": "r²SCAN", "program": "dft", "known_error": "On alloys and other crystals with few anions or none in our tests, it missed measured formation enthalpies by 0.05 eV per atom and volumes by 1.5% on average. Its competing phases and elements may have used any of our builds. Put on one zero, their energies agreed within 0.13 meV per atom in nine of ten, but about one magnetic run in fifty ended in another state."}, "notes": ["A learned potential took the relaxation's first steps, and DFT finished it. No distortion of lower symmetry was looked for, except any that an order of spins or orbitals brings, so the crystal may be unstable against one.", "The hull is built from a list of measured and predicted phases of these elements, in the same method. Most of those were relaxed by a learned potential and then loosely by DFT, which in a few left the potential's cell as it was.", "In our tests the cohesive energies of 22 transition metals missed by 0.4 eV per atom on average, and a compound carries its elements' errors in proportion.", "The states at the Fermi level are averaged over about 0.1 eV.", "A label such as Ca1 counts that element's sites, in the structure's order.", "The formation energy is relative to fcc Ca, fcc Pd (ferromagnetic in r²SCAN, unlike the real metal; the moments lower that metal by about 10 meV per Pd atom) and fcc Ag.", "Our list of phases has no other structure of this formula, so none was compared."], "values": {"formation_energy_eV_per_atom": -0.569, "energy_above_hull_meV_per_atom": 87, "cohesive_energy_eV_per_atom": 3.73, "band_gap_eV": 0.0, "states_at_fermi_level_per_eV_per_atom": 0.39, "unenhanced_sommerfeld_coefficient_mJ_per_K2_per_mol_of_atoms": 0.92, "density_g_per_cm3": 6.47, "volume_Å3_per_atom": 20.25, "magnetic_order": "none", "dimensions_of_bonding": 3, "is_polar": false, "nearest_neighbours_Å": {"Ca–Pd": 2.86, "Pd–Ag": 2.91}, "neighbours": {"Ca1": "8 Pd at 2.94 Å and 4 Ca at 3.44 Å", "Ca2": "8 Pd (2 at 2.86, 4 at 2.96 and 2 at 3.21 Å), 2 Ag at 3.25 Å and 4 Ca (2 at 3.45 and 2 at 3.56 Å)", "Ca3": "8 Pd (2 at 2.96, 4 at 2.99 and 2 at 3.02 Å) and 6 Ca (2 at 3.44, 2 at 3.45 and 2 at 3.56 Å)", "Pd1": "6 Ca (2 at 2.86, 2 at 2.94 and 2 at 3.02 Å), 2 Ag at 3.00 Å and 5 Pd (4 at 3.33 and 1 at 3.46 Å)", "Pd2": "1 Ag at 2.91 Å, 7 Ca at 2.94 to 3.21 Å and 6 Pd at 3.33 to 3.59 Å", "Ag": "8 Pd (4 at 2.91 and 4 at 3.00 Å) and 4 Ca at 3.25 Å"}, "lowest_mixture_of_other_formulas": [{"formula": "Ca2Pd2Ag", "space_group": "Immm", "share_of_atoms": 0.417, "formation_energy_eV_per_atom": -0.609, "structure_is_from": "the Materials Project"}, {"formula": "CaPd", "space_group": "Cmcm", "share_of_atoms": 0.333, "formation_energy_eV_per_atom": -0.67, "structure_is_by_analogy": true}, {"formula": "CaPd2", "space_group": "Fd-3m", "share_of_atoms": 0.25, "formation_energy_eV_per_atom": -0.716, "structure_is_from": "the Materials Project"}], "energy_above_that_mixture_meV_per_atom": 87}, "structure": {"cell": {"a": 4.764, "b": 7.091, "c": 14.39}, "sites": [["Ca", "2a", 0, 0, 0], ["Ca", "4i", 0, 0, 0.3463], ["Ca", "4j", 0.5, 0, 0.1724], ["Pd", "4h", 0, 0.2561, 0.5], ["Pd", "8l", 0, 0.2533, 0.1613], ["Ag", "2d", 0.5, 0, 0.5]], "relaxed_in": "r²SCAN", "before_relaxation": {"source": "a calculated one from the Alexandria database", "space_group": "Immm", "cell": {"a": 4.771, "b": 7.213, "c": 14.477}, "sites": [["Ca", "2a", 0, 0, 0], ["Ca", "4i", 0, 0, 0.3465], ["Ca", "4j", 0.5, 0, 0.1723], ["Pd", "4h", 0, 0.2578, 0.5], ["Pd", "8l", 0, 0.2513, 0.1627], ["Ag", "2d", 0.5, 0, 0.5]]}}, "notes_on_the_results": {"notes": ["No lower state came from starting with parallel spins."]}, "run_times": {"relaxation_and_ground_state": ["The learned potential PET-MAD, first guess at the structure, which DFT may not use (12 atoms): 10 s on 4 vCPUs (Intel Xeon).", "r²SCAN single point, 4 runs (12 atoms): from 10 s (135 k-points, light settings) to 20 s (135 k-points, spin-polarised, light settings) on 4 vCPUs (AMD EPYC), summing to 62 s.", "r²SCAN single point (12 atoms, 432 k-points): 12 s on 16 vCPUs (Intel Xeon).", "r²SCAN relaxation, 2 runs (12 atoms): 14 s (160 k-points, 6 steps) and 33 s (432 k-points, 8 steps) on 16 vCPUs.", "r²SCAN single point with band energies (12 atoms, 192 k-points, bands at 175 k-points): 17 s on 16 vCPUs (AMD EPYC).", "Together these used 25 vCPU-minutes."]}}